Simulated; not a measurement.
{"formula": "Mg5Ag2", "space_group": "C2/c", "property": "relaxed structure and formation energy", "method": {"name": "r²SCAN", "program": "dft", "known_error": "On alloys and other crystals with few anions or none in our tests, it missed measured formation enthalpies by 0.05 eV per atom and volumes by 1.5% on average. Its competing phases and elements may have used any of our builds. Put on one zero, their energies agreed within 0.13 meV per atom in nine of ten, but about one magnetic run in fifty ended in another state."}, "notes": ["The hull is built from a list of measured and predicted phases of these elements, in the same method. Most of those were relaxed by a learned potential and then loosely by DFT, which in a few left the potential's cell as it was.", "In our tests the cohesive energies of 22 transition metals missed by 0.4 eV per atom on average, and a compound carries its elements' errors in proportion.", "The states at the Fermi level are averaged over about 0.1 eV.", "A label such as Mg1 counts that element's sites, in the structure's order.", "The formation energy is relative to hcp Mg and fcc Ag."], "structure": {"cell": {"a": 13.752, "b": 5.152, "c": 7.939, "beta": 97.47}, "sites": [["Mg", "4e", 0, 0.2496, 0.25], ["Mg", "8f", 0.121, 0.1842, 0.9489], ["Mg", "8f", 0.2175, 0.3402, 0.3213], ["Ag", "8f", 0.0859, 0.3137, 0.5957]], "relaxed_in": "r²SCAN", "before_relaxation": {"source": "a calculated one from the Alexandria database", "space_group": "C2/c", "cell": {"a": 13.743, "b": 5.251, "c": 7.977, "beta": 97.48}, "sites": [["Mg", "4e", 0, 0.2492, 0.25], ["Mg", "8f", 0.1214, 0.1791, 0.9486], ["Mg", "8f", 0.2183, 0.3454, 0.3212], ["Ag", "8f", 0.0858, 0.319, 0.5947]]}}, "values": {"formation_energy_eV_per_atom": -0.114, "energy_above_hull_meV_per_atom": 29, "cohesive_energy_eV_per_atom": 2.16, "band_gap_eV": 0.0, "states_at_fermi_level_per_eV_per_atom": 0.3, "unenhanced_sommerfeld_coefficient_mJ_per_K2_per_mol_of_atoms": 0.72, "density_g_per_cm3": 4.02, "volume_Å3_per_atom": 19.92, "magnetic_order": "none", "dimensions_of_bonding": 3, "is_polar": false, "nearest_neighbours_Å": {"Mg–Ag": 2.81}, "neighbours": {"Mg1": "6 Ag (2 at 2.86, 2 at 2.89 and 2 at 3.42 Å) and 6 Mg (2 at 3.01, 2 at 3.09 and 2 at 3.10 Å)", "Mg2": "4 Ag (1 at 2.86, 1 at 2.88 and 2 at 2.90 Å) and 9 Mg at 3.02 to 3.62 Å", "Mg3": "3 Ag (1 at 2.81, 1 at 2.97 and 1 at 3.01 Å) and 9 Mg at 3.00 to 3.29 Å [anticuboctahedron]", "Ag": "10 Mg (9 at 2.81 to 3.01 and 1 at 3.42 Å) and 1 Ag at 3.26 Å"}, "lowest_mixture_of_other_formulas": [{"formula": "Mg2Ag", "space_group": "Fd-3m", "share_of_atoms": 0.607, "formation_energy_eV_per_atom": -0.16, "structure_is_from": "Alexandria"}, {"formula": "Mg26Ag7", "space_group": "Fm-3", "share_of_atoms": 0.393, "formation_energy_eV_per_atom": -0.117, "structure_is_from": "the Materials Project"}], "energy_above_that_mixture_meV_per_atom": 29}, "notes_on_the_results": {"notes": ["DFT reaches this structure both by itself and after a learned potential has taken the relaxation's first steps. No distortion of lower symmetry was looked for, except any that an order of spins or orbitals brings, so the crystal may be unstable against one.", "Another structure of this formula, one from Alexandria in space group Ibam, lies 1 meV per atom above the crystal, which counts as a tie, and its volume is about 2% larger.", "No moments survive from a start with parallel spins."]}, "run_times": {"relaxation_and_ground_state": ["The learned potential PET-MAD, first guess at the structure, which DFT may not use (14 atoms): 10 s on 4 vCPUs (AMD EPYC).", "r²SCAN single point, 2 runs (14 atoms, 36 k-points, spin-polarised): 23 to 25 s each on 4 vCPUs (Intel Xeon).", "r²SCAN single point, 3 runs (14 atoms): from 12 s (162 k-points, light settings) to 20 s (360 k-points) on 16 vCPUs (Intel Xeon), summing to 48 s.", "r²SCAN relaxation, 3 runs (14 atoms): from 8 s (50 k-points, 4 steps) to 33 s (360 k-points, 6 steps) on 16 vCPUs (Intel Xeon), summing to 72 s.", "r²SCAN single point with band energies (14 atoms, 192 k-points, bands at 241 k-points): 33 s on 16 vCPUs (Intel Xeon).", "Together these used 45 vCPU-minutes."]}}